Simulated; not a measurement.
{"material": "amorphous Si₀.₇Hf₀.₃O₁.₂₂N₀.₅₂ on Si", "family": "amorphous insulators on silicon, germanium and other cubic channels", "design": {"channel": "Si", "host": "Si", "guest": "Hf", "share": 0.3, "nitrogen": 0.3}, "what": "one cell of amorphous Si₀.₇Hf₀.₃O₁.₂₂N₀.₅₂", "formula": "Hf13N22O53Si30", "method": "Quenched from the melt with the learned potential PET-MAD, which also gave the vibrations, and relaxed with its cell in r²SCAN (our DFT code). The gap with vibrations is from one snapshot, so its difference from the gap at rest is noisy. A gap is at Γ. It passes over one filled level for every 20 anions, and up to as many empty ones that are spread over fewer than ten atoms. The optical permittivity is from r²SCAN in VASP.", "check_against_measurements": {"summary": "This method failed its check, against internal photoemission from one group on 12 channels and photoemission from seven groups on silicon. Between channels, a change in the insulator's conduction edge over the channel's valence edge was 0.68 eV off (root mean square), where 0.5 was allowed and predicting no change gives 0.70. A change of insulator was 0.69 eV off for electrons, against 0.64, and 0.87 for holes, against 0.92. Without silica, both were about twice as far off as predicting no change. Against internal photoemission, the conduction edges of insulators other than silica lay 0.5 eV too low on silicon, on average, and 0.5 eV too high on germanium. Barriers for holes were 0.7 eV too high on average, and Al₂O₃'s and HfO₂'s on silicon 0.9 to 2.3 eV too high. Nine of the alloy channels weren't compared, SiGe among them. The channel's gap, which the barrier for electrons subtracts, is unchecked, as are the density, the permittivity and the bonds.", "properties": {}}, "caveats": ["By our own rule, a cell is partly crystallised if its cations' strongest Bragg peak is over half a perfect crystal's. Glassy ones have 0.15 to 0.4 of it, and some lie between.", "The hybrid's gaps of these glasses can miss those of real films by about 2 eV either way. Silica's is 9.9 eV against a measured 8.9 (Afanas'ev and Stesmans, 2000)."], "quench_ps": 13.8, "partly_crystallised": false, "density_g_cm3": 4.532, "optical_permittivity_zz": 3.275, "gap_ev": {"r2scan": 3.99, "hse06": 4.946, "dielectric_dependent_pbe0": 6.186, "dielectric_dependent_pbe0_with_vibrations": 6.23}, "cations": {"Hf": {"anions_around": 5.769, "median_bond_angstrom": 2.118}, "Si": {"anions_around": 4.0, "median_bond_angstrom": 1.671}}, "largest_force_left_ev_angstrom": 0.039, "structure_from_learned_potential": {"lattice_angstrom": [[11.677, 0.0, 0.0], [0.0, 11.677, 0.0], [0.0, 0.0, 11.677]], "sites_fractional": [["Hf", 0.9655, 0.1758, 0.1226], ["O", 0.9812, 0.9187, 0.2172], ["Hf", 0.1372, 0.552, 0.5951], ["N", 0.6658, 0.8193, 0.4412], ["N", 0.9449, 0.4756, 0.2137], ["N", 0.052, 0.1406, 0.2869], ["O", 0.241, 0.2108, 0.1145], ["Si", 0.8227, 0.5564, 0.8145], ["O", 0.5987, 0.2034, 0.6025], ["Hf", 0.8927, 0.046, 0.8989], ["N", 0.7749, 0.3612, 0.5404], ["O", 0.6552, 0.1138, 0.2041], ["N", 0.853, 0.2064, 0.9827], ["N", 0.8003, 0.6346, 0.9319], ["Si", 0.5682, 0.0714, 0.107], ["O", 0.9155, 0.1687, 0.5493], ["O", 0.0643, 0.5607, 0.9797], ["O", 0.7042, 0.5205, 0.7544], ["O", 0.0004, 0.8043, 0.7611], ["O", 0.4695, 0.651, 0.0165], ["O", 0.526, 0.4697, 0.1701], ["O", 0.1958, 0.8805, 0.6989], ["O", 0.9917, 0.9684, 0.4677], ["N", 0.7183, 0.4387, 0.3139], ["O", 0.8838, 0.5589, 0.4531], ["Hf", 0.9207, 0.5603, 0.0526], ["Si", 0.3864, 0.0728, 0.8057], ["O", 0.3822, 0.2728, 0.6007], ["Hf", 0.4964, 0.8453, 0.9736], ["Si", 0.1772, 0.333, 0.1316], ["Si", 0.7373, 0.1711, 0.2965], ["O", 0.8238, 0.2636, 0.2216], ["Si", 0.5006, 0.2671, 0.6706], ["O", 0.8247, 0.0823, 0.3538], ["O", 0.2482, 0.4303, 0.0601], ["O", 0.8324, 0.789, 0.6026], ["Si", 0.8815, 0.0484, 0.4808], ["Si", 0.2863, 0.1745, 0.5712], ["O", 0.5831, 0.4746, 0.9402], ["N", 0.6853, 0.3013, 0.8333], ["O", 0.9053, 0.6111, 0.7206], ["Si", 0.2925, 0.9265, 0.6134], ["Hf", 0.7616, 0.1707, 0.6394], ["O", 0.6578, 0.2362, 0.3874], ["Si", 0.896, 0.4279, 0.5043], ["O", 0.1237, 0.7705, 0.1217], ["N", 0.4234, 0.0805, 0.1312], ["N", 0.0393, 0.6948, 0.5512], ["Si", 0.9901, 0.6484, 0.4231], ["N", 0.4575, 0.7454, 0.8145], ["Hf", 0.4565, 0.5051, 0.5729], ["N", 0.3466, 0.8622, 0.0744], ["O", 0.0283, 0.0215, 0.7934], ["Hf", 0.1398, 0.238, 0.3923], ["Si", 0.5054, 0.7746, 0.6774], ["Si", 0.674, 0.3683, 0.435], ["Si", 0.9957, 0.7874, 0.1818], ["Si", 0.9437, 0.7319, 0.6575], ["Si", 0.2186, 0.8048, 0.0222], ["N", 0.4162, 0.8544, 0.5857], ["O", 0.8251, 0.8916, 0.9311], ["Si", 0.3562, 0.9582, 0.1894], ["Si", 0.5875, 0.7383, 0.3643], ["Hf", 0.6343, 0.5972, 0.0683], ["O", 0.4216, 0.9264, 0.3143], ["O", 0.1603, 0.5897, 0.7493], ["O", 0.628, 0.8424, 0.674], ["O", 0.293, 0.5231, 0.5453], ["N", 0.8919, 0.7305, 0.1001], ["O", 0.9946, 0.0421, 0.0306], ["O", 0.5191, 0.6502, 0.6147], ["N", 0.5457, 0.4516, 0.4291], ["O", 0.461, 0.9693, 0.8541], ["N", 0.3229, 0.0646, 0.6684], ["O", 0.7169, 0.0849, 0.7997], ["N", 0.3604, 0.5088, 0.8745], ["O", 0.1296, 0.3485, 0.8087], ["O", 0.8878, 0.2294, 0.765], ["Si", 0.8146, 0.4094, 0.2149], ["N", 0.1544, 0.2317, 0.5774], ["Si", 0.8283, 0.2987, 0.8787], ["Si", 0.5885, 0.5061, 0.2949], ["Si", 0.3915, 0.8566, 0.435], ["O", 0.6612, 0.7611, 0.0225], ["O", 0.4938, 0.1776, 0.7901], ["O", 0.3098, 0.12, 0.9122], ["Si", 0.0961, 0.8986, 0.7958], ["O", 0.4477, 0.733, 0.3934], ["O", 0.2275, 0.9775, 0.2286], ["O", 0.2625, 0.6915, 0.949], ["O", 0.8753, 0.4333, 0.8732], ["O", 0.5886, 0.9403, 0.08], ["O", 0.093, 0.5533, 0.3906], ["N", 0.77, 0.0069, 0.5672], ["O", 0.1528, 0.8789, 0.9217], ["O", 0.9849, 0.3621, 0.4074], ["Hf", 0.0405, 0.2794, 0.6888], ["Si", 0.6158, 0.4302, 0.81], ["O", 0.9879, 0.7267, 0.3108], ["N", 0.5173, 0.4035, 0.7085], ["Si", 0.801, 0.7709, 0.9911], ["N", 0.1647, 0.3692, 0.272], ["Si", 0.0486, 0.4469, 0.3082], ["O", 0.0538, 0.3101, 0.0726], ["Si", 0.3873, 0.648, 0.8939], ["Hf", 0.4214, 0.4428, 0.0248], ["Si", 0.3492, 0.1686, 0.0405], ["Hf", 0.1834, 0.4923, 0.8851], ["N", 0.6123, 0.6464, 0.2563], ["O", 0.2851, 0.1478, 0.433], ["O", 0.4262, 0.2797, 0.0096], ["O", 0.7635, 0.4678, 0.0964], ["Hf", 0.0908, 0.9802, 0.3256], ["O", 0.9973, 0.4291, 0.6082], ["O", 0.2578, 0.9099, 0.4711], ["Si", 0.7192, 0.8658, 0.567], ["Si", 0.6274, 0.1698, 0.8628], ["O", 0.5999, 0.1427, 0.9917]]}, "structure_after_r2scan": {"lattice_angstrom": [[11.785, -0.134, -0.104], [-0.134, 12.181, 0.277], [-0.104, 0.277, 11.031]], "sites_fractional": [["Hf", 0.9575, 0.1644, 0.1223], ["O", 0.0111, 0.8946, 0.2606], ["Hf", 0.139, 0.5637, 0.5947], ["N", 0.658, 0.8272, 0.4313], ["N", 0.9421, 0.4596, 0.2163], ["N", 0.05, 0.1297, 0.2844], ["O", 0.2569, 0.2129, 0.1238], ["Si", 0.8167, 0.5547, 0.8152], ["O", 0.6009, 0.2505, 0.5809], ["Hf", 0.8854, 0.0394, 0.8863], ["N", 0.781, 0.3621, 0.5594], ["O", 0.6373, 0.1298, 0.2131], ["N", 0.86, 0.2004, 0.9625], ["N", 0.796, 0.6356, 0.9349], ["Si", 0.5691, 0.0682, 0.1078], ["O", 0.919, 0.1645, 0.5071], ["O", 0.0525, 0.5672, 0.0035], ["O", 0.6954, 0.5201, 0.7534], ["O", 0.0023, 0.7965, 0.7557], ["O", 0.4745, 0.6622, 0.0308], ["O", 0.5222, 0.4731, 0.1783], ["O", 0.1905, 0.8795, 0.6862], ["O", 0.0019, 0.9721, 0.478], ["N", 0.7089, 0.4138, 0.3184], ["O", 0.8788, 0.5519, 0.4505], ["Hf", 0.9177, 0.5896, 0.0848], ["Si", 0.3932, 0.0712, 0.8045], ["O", 0.3753, 0.2555, 0.5831], ["Hf", 0.5074, 0.848, 0.9806], ["Si", 0.1772, 0.3169, 0.1452], ["Si", 0.7438, 0.166, 0.2922], ["O", 0.8215, 0.2616, 0.2116], ["Si", 0.4908, 0.2764, 0.6578], ["O", 0.83, 0.0664, 0.3196], ["O", 0.248, 0.4232, 0.0787], ["O", 0.8345, 0.7954, 0.5892], ["Si", 0.8867, 0.0374, 0.4614], ["Si", 0.2679, 0.1659, 0.5819], ["O", 0.5768, 0.4781, 0.9442], ["N", 0.6806, 0.3064, 0.8368], ["O", 0.8945, 0.6155, 0.7137], ["Si", 0.2972, 0.9238, 0.6098], ["Hf", 0.7687, 0.1784, 0.6047], ["O", 0.7014, 0.218, 0.4143], ["Si", 0.8964, 0.4316, 0.5197], ["O", 0.1343, 0.7721, 0.1269], ["N", 0.4272, 0.079, 0.1206], ["N", 0.0329, 0.694, 0.5345], ["Si", 0.9851, 0.6339, 0.4082], ["N", 0.4598, 0.7546, 0.8203], ["Hf", 0.4566, 0.5186, 0.5795], ["N", 0.3543, 0.8613, 0.0735], ["O", 0.0218, 0.008, 0.7882], ["Hf", 0.0819, 0.2218, 0.4221], ["Si", 0.5123, 0.7783, 0.6789], ["Si", 0.6682, 0.3527, 0.4594], ["Si", 0.0063, 0.7954, 0.1757], ["Si", 0.9409, 0.7316, 0.6466], ["Si", 0.2265, 0.8072, 0.0232], ["N", 0.4206, 0.8562, 0.5852], ["O", 0.8051, 0.8919, 0.8929], ["Si", 0.3585, 0.9616, 0.1792], ["Si", 0.5892, 0.7351, 0.3608], ["Hf", 0.635, 0.6011, 0.0651], ["O", 0.4272, 0.9333, 0.3099], ["O", 0.1522, 0.6036, 0.7556], ["O", 0.6353, 0.8428, 0.6745], ["O", 0.2949, 0.5355, 0.5506], ["N", 0.9038, 0.7642, 0.0763], ["O", 0.9627, 0.024, 0.041], ["O", 0.522, 0.6583, 0.6182], ["N", 0.5492, 0.4458, 0.4471], ["O", 0.4691, 0.9747, 0.8587], ["N", 0.3237, 0.0546, 0.6673], ["O", 0.7166, 0.103, 0.7734], ["N", 0.3585, 0.5248, 0.8866], ["O", 0.1466, 0.376, 0.8395], ["O", 0.8883, 0.2455, 0.7385], ["Si", 0.8103, 0.4019, 0.2161], ["N", 0.1497, 0.2332, 0.6138], ["Si", 0.8264, 0.3008, 0.8624], ["Si", 0.5938, 0.4981, 0.3063], ["Si", 0.4, 0.8543, 0.429], ["O", 0.6658, 0.7641, 0.0212], ["O", 0.4997, 0.1749, 0.7726], ["O", 0.3158, 0.1277, 0.9038], ["Si", 0.0922, 0.8939, 0.7875], ["O", 0.4485, 0.7364, 0.3822], ["O", 0.2303, 0.9838, 0.2084], ["O", 0.2637, 0.6943, 0.9569], ["O", 0.8713, 0.4315, 0.8607], ["O", 0.5931, 0.9409, 0.099], ["O", 0.0899, 0.5435, 0.39], ["N", 0.7737, 0.007, 0.5523], ["O", 0.1579, 0.8789, 0.9177], ["O", 0.9752, 0.3625, 0.424], ["Hf", 0.0537, 0.3036, 0.7259], ["Si", 0.6093, 0.428, 0.8135], ["O", 0.9728, 0.6841, 0.27], ["N", 0.499, 0.4017, 0.7154], ["Si", 0.7999, 0.7771, 0.9714], ["N", 0.1509, 0.346, 0.2922], ["Si", 0.0481, 0.4339, 0.3144], ["O", 0.0612, 0.2865, 0.0725], ["Si", 0.3909, 0.6568, 0.906], ["Hf", 0.4188, 0.4365, 0.0341], ["Si", 0.3555, 0.1755, 0.0374], ["Hf", 0.1818, 0.5194, 0.9098], ["N", 0.6241, 0.6352, 0.2689], ["O", 0.2268, 0.1211, 0.45], ["O", 0.4342, 0.283, 0.002], ["O", 0.7631, 0.4824, 0.1023], ["Hf", 0.1229, 0.9886, 0.3432], ["O", 0.0065, 0.4405, 0.6219], ["O", 0.264, 0.9019, 0.4601], ["Si", 0.7222, 0.871, 0.5587], ["Si", 0.6314, 0.1745, 0.8495], ["O", 0.6096, 0.1301, 0.9826]]}, "run_times": ["r²SCAN and HSE06 on the channel's crystal in our DFT code (8 atoms): 26 s on 16 vCPUs (Intel Xeon).", "melt, quench and vibrations of the glass with PET-MAD, 6 runs (118 atoms): 1,035 to 2,835 s each on 4 vCPUs (AMD EPYC, Intel Xeon).", "r²SCAN relaxation of the glass in our DFT code, 6 runs (118 atoms): 209 to 656 s each on 16 vCPUs (AMD EPYC, Intel Xeon).", "levels of the glass in our DFT code, once with HSE06 and twice with dielectric-dependent PBE0, 6 runs (118 atoms): 405 to 1,220 s each on 16 vCPUs (AMD EPYC, Intel Xeon).", "melt and quench of the insulator on the channel with PET-MAD, 10 runs (231 atoms): 681 to 1,693 s each on 16 vCPUs (AMD EPYC, Intel Xeon).", "r²SCAN relaxation of the stack in our DFT code, 10 runs (231 atoms): 125 to 315 s each on 16 vCPUs (AMD EPYC, Intel Xeon)."]}